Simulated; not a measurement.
{"formula": "Y6WO12", "space_group": "R-3", "property": "barrier to an ion's migration", "of": {"ion": "O", "charge": -2, "mechanism": "vacancy", "path": "the easiest"}, "method": {"name": "HSE06 in a supercell, on paths from nudged elastic bands in the learned potential PET-MAD", "program": "The DFT code, with UPET 0.3.1 and ASE 3.30 for the paths", "known_error": "In our tests on 21 barriers of charged defects in insulators, nearly all of them vacancies, HSE06 missed the measured one by 0.16 eV on average and was too low in 17, where r²SCAN missed by 0.13 eV."}, "notes": ["The barrier is the least energy, above the lowest form of one isolated vacancy, at which the hops that were found join into an endless path. The energy to make the vacancy, its binding to other defects, and zero-point motion are left out.", "The supercell has 57 atoms and repeats every 9.3 Å, with the crystal's lattice held. The vacancy is made by removing O²⁻, against a uniform background charge, so no polaron goes with it. The lattice is r²SCAN's, and HSE06's own could give another barrier. The potential has no notion of charge, so its own energies may be those of another charge.", "The potential's own values come from structures that the learned potential PET-MAD relaxed and DFT didn't. The potential was trained on r²SCAN, and has no notion of charge.", "HSE06 samples the supercell's whole zone with one special k-point.", "The limiting hop is that of DFT's path, and needn't be the one that sets the potential's own barrier.", "An element's sites are numbered in the order in which the structure lists them.", "Fixed settings of the search for hops, unless a run says otherwise: BFGS relaxes the defect's forms to 0.015 eV/Å or for 150 steps, whichever comes first. A band starts with 5 to 9 images between its ends, and has springs of 1 eV/Å² and the improved tangent. FIRE moves it to 0.3 eV/Å or for 25 steps, and then, with its top image climbing and looser limits for the others, to 0.04 eV/Å or for 80 steps. A band that passes a resting place is split there. A top image that hasn't settled is then moved on its own, by BFGS. A hop is given up if its ends relax to other places, if over 0.12 eV/Å is left on its top image, or if an atom jumps over 2.2 Å between images. In a larger cell BFGS relaxes each form and saddle to 0.01 eV/Å or for 110 steps, with a saddle kept from moving along its band. Any band still running 120 minutes into the search is stopped, and so is any relaxation at 180 minutes.", "Fixed settings of DFT's correction of a hop: it takes up to 10 quasi-Newton steps, which start from the potential's force constants and move no atom over 0.2 Å. They end once the next is predicted to change the energy by under 0.02 eV, or 0.06 after the last that is allowed, and that change is added. A saddle whose first forces reach 0.15 eV/Å (rms) is also tested by a step off it, if any step is left. HSE06 takes its own such steps after the semilocal functional's, from that one's geometry and force constants wherever it has settled the cell.", "The values leave out spin–orbit coupling.", "The remaining notes are on the crystal's structure and ground state.", "In a wide-gap oxide of Ti, V, Nb, Ta, Mo or W, the gap in r²SCAN is typically 0 to 15% below the measured edge of absorption, by our tests."], "caution": "Some of these results are doubtful; see the notes after them.", "values": {"barrier_eV": 1.05, "path_crosses_the_crystal": "along c", "hops_calculated_in_DFT": [{"between": "O1 and O1", "length_Å": 2.76, "saddle_above_the_lowest_form_eV": 1.02}, {"between": "O2 and O1", "length_Å": 3.22, "saddle_above_the_lowest_form_eV": 1.05}, {"between": "O1 and O1", "length_Å": 2.73, "saddle_above_the_lowest_form_eV": 1.13}], "energy_above_the_lowest_form_eV": {"O2": 0.0, "O1": 0.06}, "neighbours_of_the_moving_ion": {"at_the_limiting_saddle": "2 Y at 2.11 to 2.28 Å and 1 W at 2.61 Å", "nearest_other_atom_there": "O at 2.58 Å", "nearest_Y_there_had_they_not_moved": "2.07 to 2.42 Å", "nearest_Y_when_it_is_on_its_lattice_site": "4 at 2.18 to 2.29 Å"}, "by_the_learned_potential_alone": {"barrier_without_size_correction_eV": 1.1, "energies_along_the_limiting_hop_without_size_correction_eV": [0.1, 0.45, 0.88, 1.24, 0.96, 0.61, 0.43, 0.21, 0.0], "limiting_hop_bows_by_Å": 0.7}}, "structure": {"cell": {"a": 9.762, "c": 9.324}, "sites": [["Y", "18f", 0.0419, 0.2545, 0.6439], ["W", "3a", 0, 0, 0], ["O", "18f", 0.0318, 0.2234, 0.4002], ["O", "18f", 0.0374, 0.1824, 0.8878]], "relaxed_in": "r²SCAN", "starting_structure": "a measured one from the Crystallography Open Database"}, "ground_state": {"method": "r²SCAN", "program": "dft", "energy_above_hull_meV_per_atom": 0, "magnetic_order": "none"}, "notes_on_the_results": {"notes": ["As the potential relaxes it in this supercell, without DFT, the vacancy is lowest at O1. It is 0.10 eV higher at O2.", "The path also needs 1 other kind of hop, with a lower saddle, which this calculation left to the potential.", "The barrier isn't corrected for the strain between the defect and its periodic copies, which is often worth 0.1 eV. The potential's correction, from a cell of 171 atoms (13.5 Å), wasn't applied, since its energies, on structures that it relaxed and DFT didn't, shift there against each other by up to 0.19 eV, which for an anion's vacancy may come from a change of its charge in the potential, and not from strain. By a sum over point charges, the charge's interaction with its copies makes the barrier too high by about 0.7 eV divided by the static permittivity, which wasn't calculated.", "For comparison, r²SCAN by the DFT code puts the limiting saddle 1.00 eV above the same form of the vacancy, in the same supercell, where HSE06 has 1.05.", "On the vacancy as r²SCAN had relaxed it, HSE06 found forces of 0.18 eV/Å (rms), and took 1 step, which moved atoms by up to 0.05 Å. On the saddle as r²SCAN had relaxed it, HSE06 found forces of 0.14 eV/Å (rms), and took 1 step, which moved atoms by up to 0.10 Å.", "HSE06's barrier was sought only for the easiest path. In the semilocal functional, the easiest path takes 1.05 eV, and joining hops into one network in all three directions takes 1.08 eV, by a calculation that rests partly on structures which only the potential relaxed.", "In the supercell the potential has 1.04 eV for the saddle that limits its own easiest path, and on the same structures, with no atom moved, a second potential, PET-OMat, has 1.00 eV.", "The search follows a limited number of forms and hops, and can miss a lower path. Of 14 candidate hops, 8 were followed to a saddle."]}, "run_times": {"this_property": ["HSE06 single point, 12 runs: from 12 s (19 atoms, 3×3×3 k-mesh) to 36 s (56 atoms, 1 k-point, charged cell) on 16 vCPUs (AMD EPYC), summing to 4.9 min.", "The learned potential PET-MAD, relaxations and nudged elastic bands for a vacancy's hops (56 atoms, at least 8 paths, minima and saddles relaxed again with 170 atoms): 13 min on 16 vCPUs (Intel Xeon).", "The learned potential PET-MAD, finite-difference Hessian to precondition DFT's steps, 5 runs (56 atoms): 38 to 46 s each on 4 vCPUs (AMD EPYC), summing to 3.6 min.", "r²SCAN single point, 15 runs (56 atoms, 1 k-point, charged cell): 11 to 15 s each on 4 vCPUs (AMD EPYC), summing to 3.3 min.", "Together these used 5.1 vCPU-hours."]}}